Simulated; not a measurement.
{"formula": "AgVOF4", "space_group": "P2_1/c", "property": "band gap under pressure", "method": {"name": "r²SCAN, from cells of slightly less and more volume with the shape and atoms relaxed, at 0 K", "program": "dft", "known_error": "In our tests of r²SCAN on nine mostly stiff crystals without moments, the gap's dE/d ln V was on average 1.0 eV from the measured one and its dE/dP 7 meV per GPa, though a soft crystal's error per GPa can be many times that."}, "notes": ["The remaining notes are on the crystal's structure and ground state.", "r²SCAN puts Cu's and Ag's filled d levels too high, so such a compound's gap is typically 1 to 2 eV too narrow, and can close."], "caution": "Some of these results are doubtful; see the notes after them.", "structure": {"cell": {"a": 5.439, "b": 4.912, "c": 13.811, "beta": 98.48}, "sites": [["Ag", "4e", 0.1739, -0.0317, 0.4159], ["V", "4e", 0.3412, -0.0018, 0.1419], ["O", "4e", 0.1693, 0.7036, 0.5712], ["F", "4e", 0.1163, 0.2126, 0.1878], ["F", "4e", 0.3894, 0.2217, 0.5599], ["F", "4e", 0.3507, 0.1094, 0.8717], ["F", "4e", 0.3809, 0.6748, 0.7592]], "relaxed_in": "r²SCAN", "starting_structure": "a calculated one from the Materials Project"}, "values": {"gap_slope_with_pressure_meV_per_GPa": null, "gap_slope_with_log_volume_eV": null, "least_direct_gap_slope_with_log_volume_eV": null, "hydrostatic_bulk_modulus_GPa": 25.7}, "ground_state": {"method": "r²SCAN", "program": "dft", "energy_above_hull_meV_per_atom": 0, "band_gap_eV": 1.8, "magnetic_order": "none"}, "notes_on_the_results": {"notes": ["With 2% less and more volume (steps of 0.02 in ln V), and the shape and atoms relaxed, the pressure changes by +0.51 and −0.52 GPa, which is a bulk modulus of 25.7 GPa. Each 1% of volume changes a by 0.34%, b by 0.26% and c by 0.47%, and the angles too.", "The r²SCAN gap changes by −11 meV when squeezed and by +27 meV when stretched. Those make no single slope. The squeezed side alone gives a dE/d ln V of 0.55 eV and the stretched side 1.33, and neither counts as a result.", "The least direct gap changes by −5 meV when squeezed and by +24 meV when stretched. Those make no single slope. The squeezed side alone gives a dE/d ln V of 0.25 eV and the stretched side 1.19, and neither counts as a result.", "The remaining notes are on the crystal's structure and ground state.", "The crystal's relaxation moved far from the starting structure."]}, "run_times": {"this_property": ["r²SCAN relaxation in a fixed cell, 9 runs (28 atoms, 112 k-points): from 13 s (1 step) to 62 s (6 steps) on 16 vCPUs, summing to 6.1 min.", "r²SCAN single point with band energies, 3 runs (28 atoms, 32 k-points, bands at 42 k-points): 8 to 12 s each on 16 vCPUs, summing to 32 s.", "Together these used 1.8 vCPU-hours."]}}